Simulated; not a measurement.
{"formula": "AlAs", "space_group": "F-43m", "property": "refractive index and optical absorption", "method": {"name": "r²SCAN by independent particles, moved to HSE06's gap, without excitons, local fields, phonons or spin–orbit coupling", "program": "dft", "known_error": "In our tests on 54 crystals with direct gaps over 1.2 eV, it missed the refractive index measured below the gap by 3% on average, while Abbe numbers were about a quarter too high, and absorption near the edge was often only half the measured."}, "notes": ["The onsets share the error of HSE06's gap. In our tests on 150 semiconductors to which it gave 1 to 4 eV, HSE06 missed the measured gap by 0.3 eV on average, and was up to about 1 eV too narrow in ionic ones.", "The remaining notes are on the crystal's structure and ground state.", "The gap in r²SCAN is typically 20 to 30% too narrow, by our tests."], "caution": "Some of these results are doubtful; see the notes after them.", "values": {"refractive_index_at_long_wavelengths": 2.84, "electronic_permittivity": 8.08, "refractive_index_at_589_nm": 3.09, "abbe_number": null, "onset_of_direct_absorption_at_1_per_μm_eV": 2.92, "onset_above_band_gap_eV": 0.82, "onset_of_direct_absorption_at_10_per_μm_eV": 3.7, "direct_absorption_at_589_nm_per_μm": 0, "efficiency_of_an_ideal_solar_cell_0.5_μm_thick_by_direct_absorption_percent": 3.6}, "measured": ["The measured electronic permittivity is 8.16, at 300 K (quoted by Skelton et al., arXiv:2005.00277, 2020).", "Measured: electronic permittivity 8.16 (300 K).", "Measured: electronic permittivity 8.18 (zincblende).", "Measured: electronic permittivity 8.16.", "Measured: refractive index 3.178 (zincblende, at 573 nm).", "Measured: refractive index 2.97 (at 900 nm)."], "structure": {"cell": {"a": 5.678}, "sites": [["Al", "4a", 0, 0, 0], ["As", "4c", 0.25, 0.25, 0.25]], "relaxed_in": "r²SCAN", "starting_structure": "a measured one from the Crystallography Open Database"}, "ground_state": {"method": "r²SCAN", "program": "dft", "energy_above_hull_meV_per_atom": 0, "magnetic_order": "none"}, "notes_on_the_results": {"notes": ["Every transition is moved up by 0.24 eV, which makes the least direct gap 2.87 eV, as in HSE06. The band gap in HSE06 is 2.09 eV, and without phonons nothing is absorbed between the two.", "The transition across r²SCAN's least direct gap, at Γ, is allowed: its Kane energy 2|p|²/m is 18 eV, as a mean over polarisations. That is summed over the 3 transitions within about 0.03 eV of the lowest.", "Up to 10 eV, the mean ε₂, smoothed, has peaks of 36 at 4.9 eV and 14 at 6.1 eV.", "The index rises by 0.2211 from 656 to 486 nm, for an Abbe number of 9.5, which doesn't count, since the crystal absorbs at or near those wavelengths.", "Sunlight (AM1.5G) offers 12.6 mA/cm² above the band gap of 2.09 eV, of which a film 500 nm thick on a mirror, with no reflection at its front, absorbs 2.2. With only the radiative loss of a perfect absorber with that gap, a film's efficiency would be 3.6%. That counts only direct absorption. With so indirect a gap a real film also absorbs with a phonon's help, as silicon does, and could be far more efficient.", "Spin–orbit coupling, which is left out, narrows the band gap by 0.09 eV, and may move the onsets by as much."]}, "run_times": {"this_property": ["HSE06 single point with band energies (2 atoms, 6×6×6 k-mesh, bands at 1 k-point): 5 s on 16 vCPUs (Intel Xeon).", "r²SCAN single point with independent-particle optics, 2 runs (2 atoms, 7×7×7 k-mesh): 2 s (1 k-point for the optics, 5 empty bands) and 3 s (10 empty bands) on 4 vCPUs (Intel Xeon).", "Together these used 1.7 vCPU-minutes."]}}